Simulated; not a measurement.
{"material": "amorphous Hf₉₂Al₈ oxide", "family": "amorphous high-κ oxides", "design": {"base": "Hf", "second": "Al", "second_percent": 8, "third": null, "third_percent": 0, "fourth": null, "fourth_percent": 0, "nitrogen": 0}, "nominal_atomic_percent": {"Al": 2.7, "Hf": 31.08, "O": 66.22}, "method": "One cell of this glass, which learned potentials quenched from the melt and DFT then relaxed. One cell's values scatter about the glass's. Springs kept the hot anions from pairing. So fast a quench leaves more disorder than a real glass has, and the composition may really crystallise or unmix. VASP then calculated the cells in r²SCAN+rVV10 at one k-point, without spin. A cell counts as relaxed if no force is over 0.15 eV/Å. A learned potential proposes how the ions follow a strain or a field, and directions in which it slides are pinned. That can leave one cell's modulus a fifth too high. The moduli are Voigt's averages, an upper bound. Neighbours are counted within 1.32 times the cation's usual distance to its three nearest anions, and their means are over the cations. The mean bond length averages each kind of bond's median. The formation energy is from the elements' crystals and molecules, whose runs had their own cutoff and k-meshes, with no correction. The electrons' responses are plain r²SCAN's. The spectrum is of independent electrons on a finer mesh, with the empty bands raised by HSE06's shift. Tauc's line is fitted where α is 30,000 to 200,000 per cm, and no gap is given where it ends well below the cells' lowest transitions. The index is at 633 nm, from ε∞ in a finite field, with that spectrum's dispersion.", "check_against_measurements": {"summary": "Against measurements on dense films and bulk glasses of oxides and oxynitrides, this method's mean error, and its root-mean-square error in a change, were: density 1% low and 5% (45 cases); Young's modulus 18% low and 21% (29 cases); index 1% high and 3% (34 cases); dielectric constant κ 3% low and 37% (76 cases); Tauc gap 13% low and 23% (31 cases, and 1 with no value). Over amorphous materials of all sorts, they were 1% high and 2% for 50 bond lengths, and 1% high and 13% for 53 coordination numbers. No formation energy or thermal conductivity was compared.", "properties": {"density": {"bar": "met", "least_change_taken_as_resolved": "12%"}, "Young's modulus": {"bar": "missed, with an error in a change of 21% (23% among films), against a bar of 11% and 64% for predicting no change", "least_change_taken_as_resolved": "26%"}, "refractive index": {"bar": "missed, with an error in a change of 4.1% among films, against a bar of 3.5% and 19% for predicting no change", "least_change_taken_as_resolved": "7%"}, "dielectric constant κ": {"bar": "missed, with an error in a change of 37% (45% among films), against a bar of 15% and 90% for predicting no change", "least_change_taken_as_resolved": "57%"}, "Tauc gap": {"bar": "missed, with an error in a change of 23%, against a bar of 9% and 39% for predicting no change", "least_change_taken_as_resolved": "26%"}, "mean bond length": {"bar": "missed, with an error in a change of 2.7% among films, against a bar of 2% and 22% for predicting no change", "least_change_taken_as_resolved": "4%"}, "mean coordination number": {"bar": "missed, with an error in a change of 13% (15% among films), against a bar of 10% and 69% for predicting no change", "least_change_taken_as_resolved": "17%"}}}, "atoms_in_the_cell": {"Al": 2, "Hf": 32, "O": 67}, "density_g_per_cm3": 8.931, "youngs_modulus_gpa": 151.813, "mean_coordination": 6.235, "mean_bond_length_angstrom": 2.09, "formation_energy_ev_per_atom": -3.697, "bulk_modulus_gpa": 138.489, "shear_modulus_gpa": 57.623, "failures": [], "structure_from_the_learned_potential": {"cubic_cell_side_angstrom": 10.866, "positions_angstrom": {"Al": [[8.475, 3.747, 7.926], [9.781, 3.18, 4.102]], "Hf": [[0.465, 0.522, 9.474], [10.148, 6.059, 2.932], [5.882, 8.17, 4.712], [7.072, 4.267, 4.765], [1.076, 2.827, 6.718], [10.393, 9.303, 4.507], [2.086, 6.839, 5.739], [1.837, 10.016, 6.894], [2.765, 3.872, 9.894], [2.72, 9.513, 3.584], [10.2, 0.471, 2.117], [7.072, 6.544, 7.266], [6.042, 10.346, 7.555], [2.953, 1.884, 1.582], [7.948, 8.973, 2.27], [2.124, 4.513, 3.362], [9.197, 9.457, 7.752], [2.782, 6.86, 0.996], [8.172, 5.916, 10.608], [3.114, 9.742, 10.56], [6.273, 8.571, 10.336], [5.841, 2.85, 9.881], [4.063, 4.156, 6.73], [10.733, 5.527, 8.616], [0.153, 8.414, 0.055], [4.223, 1.517, 4.782], [5.805, 0.26, 1.948], [7.974, 0.727, 9.956], [7.639, 0.549, 4.705], [0.154, 3.247, 0.699], [3.844, 7.298, 8.775], [7.808, 3.526, 1.499]], "O": [[0.729, 6.968, 1.426], [8.6, 5.575, 1.732], [4.758, 9.228, 8.909], [9.383, 2.493, 2.453], [9.94, 6.923, 10.033], [7.663, 9.238, 4.422], [7.486, 7.614, 0.764], [1.418, 8.637, 5.012], [9.444, 0.54, 8.65], [4.444, 7.954, 0.034], [0.233, 4.327, 2.484], [6.037, 1.352, 3.611], [0.503, 3.079, 4.845], [0.761, 6.423, 7.133], [6.7, 4.472, 10.804], [0.735, 10.026, 3.07], [0.986, 1.642, 1.943], [6.03, 8.415, 6.686], [2.947, 5.059, 5.276], [7.893, 10.676, 6.649], [9.083, 4.832, 4.259], [10.698, 9.721, 6.454], [3.76, 0.358, 3.02], [10.225, 3.697, 7.613], [7.962, 0.137, 2.561], [3.288, 5.854, 2.566], [9.464, 7.932, 3.327], [3.431, 5.762, 10.136], [6.588, 4.035, 2.9], [9.65, 9.506, 1.172], [9.854, 1.246, 0.168], [7.272, 4.502, 6.847], [1.209, 10.311, 0.246], [6.57, 6.335, 5.081], [5.551, 0.321, 5.833], [8.299, 2.51, 4.995], [1.47, 2.177, 10.172], [0.887, 1.023, 7.432], [5.861, 9.198, 2.703], [2.851, 8.774, 1.721], [10.717, 9.327, 9.102], [2.754, 8.187, 7.286], [3.039, 2.433, 6.194], [0.92, 6.142, 4.202], [6.962, 10.183, 0.481], [7.769, 2.616, 9.02], [2.118, 4.154, 7.886], [8.631, 5.388, 8.626], [4.616, 6.067, 7.393], [6.852, 1.866, 0.673], [0.841, 4.709, 10.133], [6.02, 0.898, 9.042], [2.388, 10.523, 8.819], [2.858, 10.79, 5.384], [7.52, 9.617, 8.995], [2.061, 7.944, 10.041], [2.209, 3.808, 1.182], [3.309, 2.814, 3.351], [3.885, 8.11, 4.532], [6.57, 6.902, 9.223], [8.668, 7.646, 7.088], [4.181, 0.298, 0.613], [5.333, 3.303, 5.423], [4.18, 2.782, 0.162], [4.509, 3.537, 8.605], [9.29, 4.021, 0.027], [9.71, 0.299, 4.243]]}}, "structure_relaxed_by_dft": {"cubic_cell_side_angstrom": 10.833, "positions_angstrom": {"Al": [[8.447, 3.726, 7.909], [9.766, 3.19, 4.07]], "Hf": [[0.472, 0.533, 9.449], [10.123, 6.047, 2.926], [5.863, 8.153, 4.711], [7.055, 4.252, 4.754], [1.078, 2.828, 6.686], [10.358, 9.267, 4.496], [2.138, 6.832, 5.706], [1.814, 9.989, 6.878], [2.758, 3.859, 9.858], [2.7, 9.486, 3.569], [10.18, 0.468, 2.103], [7.063, 6.514, 7.238], [6.027, 10.313, 7.529], [2.933, 1.882, 1.567], [7.92, 8.944, 2.254], [2.103, 4.487, 3.368], [9.172, 9.427, 7.738], [2.785, 6.812, 0.998], [8.142, 5.901, 10.567], [3.114, 9.71, 10.533], [6.253, 8.538, 10.306], [5.815, 2.829, 9.863], [4.064, 4.128, 6.706], [10.706, 5.52, 8.571], [0.167, 8.385, 0.052], [4.2, 1.505, 4.76], [5.787, 0.27, 1.938], [7.959, 0.721, 9.944], [7.619, 0.546, 4.688], [0.145, 3.254, 0.696], [3.836, 7.281, 8.747], [7.773, 3.532, 1.504]], "O": [[0.723, 6.926, 1.417], [8.564, 5.56, 1.731], [4.735, 9.212, 8.893], [9.337, 2.486, 2.439], [9.91, 6.91, 9.986], [7.651, 9.2, 4.418], [7.462, 7.588, 0.758], [1.409, 8.618, 5.01], [9.416, 0.533, 8.626], [4.426, 7.922, 0.038], [0.204, 4.296, 2.493], [6.022, 1.347, 3.603], [0.527, 3.091, 4.806], [0.797, 6.418, 7.112], [6.674, 4.455, 10.766], [0.738, 9.986, 3.054], [0.974, 1.658, 1.946], [6.024, 8.375, 6.687], [2.932, 5.016, 5.261], [7.871, 10.644, 6.63], [9.054, 4.83, 4.261], [10.647, 9.721, 6.43], [3.747, 0.35, 2.994], [10.197, 3.687, 7.585], [7.934, 0.136, 2.554], [3.274, 5.854, 2.596], [9.439, 7.921, 3.285], [3.422, 5.745, 10.101], [6.541, 4.045, 2.895], [9.614, 9.489, 1.141], [9.835, 1.263, 0.161], [7.222, 4.462, 6.841], [1.209, 10.284, 0.262], [6.559, 6.315, 5.066], [5.522, 0.253, 5.779], [8.291, 2.5, 4.968], [1.496, 2.164, 10.177], [0.885, 1.034, 7.42], [5.841, 9.165, 2.702], [2.842, 8.734, 1.715], [10.7, 9.312, 9.075], [2.754, 8.182, 7.266], [3.032, 2.412, 6.181], [0.917, 6.138, 4.193], [6.94, 10.144, 0.487], [7.759, 2.6, 9.018], [2.11, 4.139, 7.864], [8.598, 5.374, 8.582], [4.567, 6.049, 7.342], [6.825, 1.853, 0.682], [0.832, 4.692, 10.093], [6.009, 0.896, 9.002], [2.375, 10.496, 8.797], [2.834, 10.761, 5.36], [7.496, 9.583, 8.973], [2.047, 7.916, 10.018], [2.197, 3.827, 1.188], [3.29, 2.797, 3.345], [3.856, 8.069, 4.542], [6.535, 6.876, 9.182], [8.666, 7.612, 7.05], [4.169, 0.314, 0.595], [5.33, 3.255, 5.412], [4.17, 2.796, 0.183], [4.488, 3.518, 8.585], [9.252, 4.03, 0.022], [9.69, 0.29, 4.215]]}}, "run_times": ["melt and quench on the learned potential PET-MAD-S 1.6, 6 runs (98 to 101 atoms): 3,828 to 4,053 s each on 4 vCPUs (Intel Xeon).", "r²SCAN+rVV10 relaxation in VASP, 6 runs (98 to 101 atoms): 263 to 586 s each on 16 vCPUs (AMD EPYC, Intel Xeon).", "r²SCAN response to a field in VASP, 4 runs (98 to 101 atoms): 822 to 1,062 s each on 16 vCPUs (Intel Xeon).", "r²SCAN+rVV10 force constants in VASP, 4 runs (98 to 101 atoms): 561 to 976 s each on 16 vCPUs (AMD EPYC, Intel Xeon).", "r²SCAN+rVV10 elastic constants in VASP, 6 runs (98 to 101 atoms): 730 to 1,190 s each on 16 vCPUs (Intel Xeon).", "HSE06 levels in VASP, 4 runs (98 to 101 atoms): 156 to 300 s each on 16 vCPUs (AMD EPYC, Intel Xeon).", "r²SCAN optical spectrum in VASP, 4 runs (98 to 101 atoms): 431 to 806 s each on 16 vCPUs (AMD EPYC, Intel Xeon)."]}